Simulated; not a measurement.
{"formula": "LuBiO4", "space_group": "I4_1/a", "property": "spin–orbit splittings at the band edges", "method": {"name": "r²SCAN with spin–orbit coupling", "program": "dft", "known_error": "In our tests on 11 semiconductors with no atom heavier than tellurium, r²SCAN's split-off energies were typically 5% under the measured ones (in Carrier and Wei, arXiv:cond-mat/0403409), while its gaps are usually too narrow, and its spin splittings have had only one test against measurement (Sakano et al., arXiv:1205.3005)."}, "notes": ["The bands, and so the gap, were made self-consistent with spin–orbit coupling, with no atom moved.", "The crystal has an inversion, which with time reversal keeps every level twofold, so no band's spins are split.", "r²SCAN puts lutetium's filled 4f level too high, so it may form the valence top here or mix into it, where a real crystal's doesn't.", "Coordinates of k are in the reciprocal axes of the conventional cell.", "The remaining notes are on the crystal's structure and ground state.", "The gap in r²SCAN is typically 20 to 30% too narrow, by our tests."], "caution": "The crystal's structure or ground state is in some doubt; see the notes after the results.", "structure": {"origin_choice": 2, "cell": {"a": 5.263, "c": 11.012}, "sites": [["Lu", "4a", 0, 0.25, 0.125], ["Bi", "4b", 0, 0.25, 0.625], ["O", "16f", 0.2045, -0.01, 0.7208]], "relaxed_in": "r²SCAN", "starting_structure": "a guess, made by putting other elements into a known structure and scaling its cell"}, "values": {"r²SCAN_gap_without_the_coupling_eV": 1.15, "r²SCAN_gap_with_the_coupling_eV": 1.09, "valence_top_at": "near k = (0.1, 0.09, 0.15)", "conduction_bottom_at": "Γ", "valence_spin_splitting_meV": 0, "valence_spin_splitting_coefficient_α_eV_Å": 0, "conduction_spin_splitting_meV": 0, "conduction_spin_splitting_coefficient_α_eV_Å": 0}, "ground_state": {"method": "r²SCAN", "program": "dft", "energy_above_hull_meV_per_atom": 7, "magnetic_order": "none"}, "notes_on_the_results": {"notes": ["Without the coupling, neither edge is a threefold level that lies clear of the other bands, so no split-off energy is given.", "The remaining notes are on the crystal's structure and ground state.", "The crystal's relaxation moved far from the starting structure.", "The crystal lies 7 meV per atom above another structure of this formula, one built by analogy with a form of LuNbO₄, in space group P2/c."]}, "run_times": {"this_property": ["r²SCAN+SOC single point with band energies (12 atoms, 75 k-points, with a search for the band edges over many further k-points): 18 s on 16 vCPUs (AMD EPYC)."]}}